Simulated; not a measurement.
{"formula": "Tl4CeY3Se8", "space_group": "R-3m", "property": "relaxed structure and formation energy", "method": {"name": "r²SCAN+rVV10", "program": "our DFT code", "known_error": "On compounds with a large volume per atom in our tests, it missed measured formation enthalpies by 0.06 eV per atom and volumes by 1.7% on average."}, "notes": ["A learned potential took the relaxation's first steps, and DFT finished it. No distortion of lower symmetry was looked for, except any that an order of spins or orbitals brings, so the crystal may be unstable against one.", "The values with spin–orbit coupling rest on a further run, with no atom moved and the spins started along c. All the others leave it out. In our tests on six compounds, our DFT code and VASP differed by 0.01 eV per atom on average in the coupling's effect on the formation energy.", "The hull is built from a list of measured and predicted phases of these elements, in the same method. Most of those were relaxed by a learned potential and then loosely by DFT, which in a few left the potential's cell as it was.", "In our tests the cohesive energies of 22 transition metals missed by 0.4 eV per atom on average, and a compound carries its elements' errors in proportion.", "Without spin–orbit coupling, which lowers free atoms of Tl, Pb, Bi and Po, the cohesive energy is too high.", "A label such as Tl1 counts that element's sites, in the structure's order.", "Our list of phases has no other structure of this formula, so none was compared.", "r²SCAN leaves the 4f electron of trivalent Ce at the Fermi level, which can make an insulator a metal. A partly filled 4f shell has several states in r²SCAN, and a calculation can end in one that is up to 0.1 eV per atom above the lowest.", "r²SCAN+rVV10 can choose the wrong magnetic order, or give one to a crystal that really has none.", "The moment on Ce is the spin alone, without the orbital moment, which opposes the spin and is usually larger."], "caution": "Some of these results are doubtful; see the notes after them.", "structure": {"cell": {"a": 8.379, "c": 23.026}, "sites": [["Tl", "3a", 0, 0, 0], ["Tl", "9e", 0.5, 0, 0], ["Ce", "3b", 0, 0, 0.5], ["Y", "9d", 0.5, 0, 0.5], ["Se", "6c", 0, 0, 0.2352], ["Se", "18h", 0.1624, 0.8376, 0.0971]], "relaxed_in": "r²SCAN+rVV10", "before_relaxation": {"source": "a calculated one from the Alexandria database", "space_group": "R-3m", "cell": {"a": 8.466, "c": 23.285}, "sites": [["Tl", "3a", 0, 0, 0], ["Tl", "9e", 0.5, 0, 0], ["Ce", "3b", 0, 0, 0.5], ["Y", "9d", 0.5, 0, 0.5], ["Se", "6c", 0, 0, 0.2345], ["Se", "18h", 0.1631, 0.8369, 0.0979]]}}, "values": {"formation_energy_eV_per_atom": -1.596, "energy_above_hull_meV_per_atom": 4, "cohesive_energy_eV_per_atom": 4.62, "band_gap_eV": 0.94, "density_g_per_cm3": 6.6, "volume_Å3_per_atom": 29.17, "magnetic_order": "ferromagnetic", "kind_of_order_is_decided_in_this_method": false, "net_moment_μB_per_formula_unit": 1.0, "formation_energy_with_spin_orbit_eV_per_atom": -1.558, "band_gap_with_spin_orbit_eV": 0.86, "dimensions_of_bonding": 3, "is_polar": false, "nearest_neighbours_Å": {"Y–Se": 2.88, "Ce–Se": 2.95, "Tl–Se": 3.25}, "neighbours": {"Tl1": "6 Se at 3.25 Å [TlSe₆ octahedron, angles 78 to 102°]", "Tl2": "6 Se (2 at 3.31 and 4 at 3.32 Å) [TlSe₆ octahedron, angles 78 to 102°]", "Ce": "6 Se at 2.95 Å [CeSe₆ octahedron, angles 87 to 93°]", "Y": "6 Se (4 at 2.88 and 2 at 2.89 Å) [YSe₆ octahedron, angles 87 to 93°]", "Se1": "3 Y at 2.89 Å and 3 Tl at 3.31 Å", "Se2": "2 Y at 2.88 Å, 1 Ce at 2.95 Å and 3 Tl (1 at 3.25 and 2 at 3.32 Å)"}, "lowest_mixture_of_other_formulas": [{"formula": "TlYSe2", "space_group": "R-3m", "share_of_atoms": 0.75, "formation_energy_eV_per_atom": -1.608, "structure_is_from": "the Materials Project"}, {"formula": "TlCeSe2", "space_group": "R-3m", "share_of_atoms": 0.25, "formation_energy_eV_per_atom": -1.577, "structure_is_by_analogy": true}], "energy_above_that_mixture_meV_per_atom": 4}, "notes_on_the_results": {"notes": ["Another state ties with parallel spins, which are shown by convention.", "Through its 6 Se, Tl1 shares edges with 6 Tl and 6 Y, and corners with 6 Ce. Through its 6 Se, Tl2 shares edges with 6 Tl, 2 Ce and 4 Y, and corners with 6 Y. Through its 6 Se, Ce shares edges with 6 Tl and 6 Y, and corners with 6 Tl. Through its 6 Se, Y shares edges with 6 Tl, 2 Ce and 4 Y, and corners with 6 Tl.", "The formation energy is relative to hcp Tl, fcc Ce, hcp Y (ferromagnetic in r²SCAN+rVV10, unlike the real metal; the moments lower that metal by about 40 meV per Y atom) and trigonal Se.", "The magnetic order is undecided, since the lowest states are too close to rank with confidence.", "The gap depends on the order: in r²SCAN+rVV10 and on the same k-points, another state, with opposed spins and no net moment, has a gap that is 0.06 eV wider.", "Whether the band gap is direct is left open, since the calculated cell is nearly 4 copies of a smaller one, whose bands it folds together.", "Beside the open 4f shell of trivalent Ce, the gap in r²SCAN+rVV10 usually opens at the 4f levels, and one of this size was typically a third of HSE06's in our tests."]}, "run_times": {"relaxation_and_ground_state": ["The learned potential PET-MAD, first guess at the structure, which DFT may not use (16 atoms): 11 s on 4 vCPUs (Intel Xeon).", "Our DFT code, r²SCAN+rVV10 single point, 2 runs (16 atoms): 59 s (50 k-points, light settings) and 3.7 min (25 k-points, spin-polarised) on 4 vCPUs (Intel Xeon).", "Our DFT code, r²SCAN+rVV10 single point, 7 runs (spin-polarised): from 35 s (16 atoms, 4×4×4 k-mesh, light settings) to 5.1 min (64 atoms, 16 k-points, light settings) on 16 vCPUs (Intel Xeon), summing to 12 min.", "Our DFT code, r²SCAN+rVV10 relaxation, 5 runs (spin-polarised): from 2.8 min (16 atoms, 128 k-points, 2 steps) to 8.6 min (32 atoms, 64 k-points, 2 steps) on 16 vCPUs (Intel Xeon), summing to 26 min.", "Our DFT code, r²SCAN+rVV10 single point with band energies, 4 runs (16 atoms, spin-polarised): from 80 s (128 k-points, bands at 22 k-points) to 1.8 min (3×3×3 k-mesh, bands at 12 k-points) on 16 vCPUs (Intel Xeon), summing to 6.4 min.", "Our DFT code, r²SCAN+rVV10+SOC single point with band energies (16 atoms, 3×3×3 k-mesh, bands at 12 k-points): 5.8 min on 16 vCPUs (Intel Xeon).", "Together these used 14 vCPU-hours."]}}